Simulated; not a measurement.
{"formula": "NbOsB", "space_group": "Pbam", "property": "plasma frequency and Fermi velocity", "method": {"name": "r²SCAN", "program": "The DFT code and BoltzTraP2 26.3.1", "known_error": "In our tests on 28 metals, its plasma frequencies missed the measured ones by 13% in the median and were mostly too high, most of all in the magnets Fe and FeSn, at 1.7 and 2.6 times the measured."}, "notes": ["BoltzTraP2 interpolated the bands from 240 irreducible k-points. The sums over the Fermi surface are at 300 K, without spin–orbit coupling. The plasma frequency is Drude's, unscreened. All electrons are taken to have one mean free path λ, which isn't calculated. Correlations that make electrons heavier are left out."], "values": {"plasma_frequency_eV": 2.79, "rms_fermi_velocity_1e5_m_per_s": 3.33, "resistivity_times_mean_free_path_1e-16_ohm_m2": 21.9, "lowest_plasma_frequency_eV": 1.66, "highest_plasma_frequency_eV": 3.87, "resistivity_times_mean_free_path_along_best_axis_1e-16_ohm_m2": 11.4, "resistivity_times_mean_free_path_along_worst_axis_1e-16_ohm_m2": 58.7}, "structure": {"cell": {"a": 9.066, "b": 15.762, "c": 3.095}, "sites": [["Nb", "4g", 0.0151, 0.094, 0], ["Nb", "4g", 0.1876, 0.7028, 0], ["Nb", "4g", 0.1998, 0.4956, 0], ["Os", "4h", 0.0161, 0.5945, 0.5], ["Os", "4h", 0.0611, 0.2347, 0.5], ["Os", "4h", 0.22, 0.8556, 0.5], ["B", "4g", 0.1092, 0.3323, 0], ["B", "4h", 0.105, 0.9977, 0.5], ["B", "4h", 0.215, 0.0978, 0.5]], "relaxed_in": "r²SCAN", "starting_structure": "a calculated one from the Materials Project"}, "ground_state": {"method": "r²SCAN", "program": "dft", "energy_above_hull_meV_per_atom": 0, "magnetic_order": "none"}, "notes_on_the_results": {"notes": ["The plasma frequency is 3.87 eV along c, 2.36 along a and 1.66 along b, with a root mean square of 2.79. On their own k-mesh, these sums have 0.33 states per eV and atom at the Fermi level.", "The resistivity times λ is 11.4 × 10⁻¹⁶ Ω m² along c, 31.2 along a and 58.7 along b, with a harmonic mean of 21.9."]}, "run_times": {"this_property": ["r²SCAN single point with band energies, 5 runs (36 atoms, 108 k-points): from 28 s (bands at 48 k-points) to 2.1 min (bands at 320 k-points) on 16 vCPUs (AMD EPYC), summing to 6.6 min.", "BoltzTraP2, band interpolation and Boltzmann transport, 3 runs (36 atoms, 13 bands): from 3 s (48 irreducible k-points) to 4 s (96 irreducible k-points) on 4 vCPUs (AMD EPYC), summing to 10 s.", "Together these used 1.8 vCPU-hours."]}}